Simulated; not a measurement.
{"formula": "YAu2Sb", "space_group": "R3m", "property": "Mössbauer parameters", "of": {"nucleus": "197Au"}, "method": {"name": "r²SCAN", "program": "dft", "known_error": "Those of linear gold(I) were 11 to 38% too small, and those of square-planar gold(III) up to 1.9 mm/s off, most of all where the measured one is near zero."}, "notes": ["Spin–orbit coupling is left out, which can move the gradients at and beside Au and Sb. In our tests it moved some heavy elements' by next to nothing, and Bi's in Bi₂Se₃ by over half.", "The line was fitted to shifts from −1.47 to +2.45 mm/s, so one outside that range may be further off."], "structure": {"cell": {"a": 4.647, "c": 15.519}, "sites": [["Y", "3a", 0, 0, 0], ["Au", "3a", 0, 0, 0.2287], ["Au", "3a", 0, 0, 0.4093], ["Sb", "3a", 0, 0, 0.8023]], "relaxed_in": "r²SCAN", "starting_structure": "a calculated one from the Alexandria database"}, "values": {"sites": {"Au1": {"isomer_shift_mm_per_s": null, "quadrupole_splitting_mm_per_s": -1.16, "Vzz_1e21_V_per_m2": -10.9, "asymmetry": 0, "Vzz_axis": "along c (towards a neighbouring Au)"}, "Au2": {"isomer_shift_mm_per_s": null, "quadrupole_splitting_mm_per_s": 0.27, "Vzz_1e21_V_per_m2": 2.58, "asymmetry": 0, "Vzz_axis": "along c (towards a neighbouring Au)"}}}, "ground_state": {"method": "r²SCAN", "program": "dft", "energy_above_hull_meV_per_atom": 98, "magnetic_order": "none"}, "notes_on_the_results": {"notes": ["The parameters are for atoms at rest. Velocities are for the γ ray of 77.3 keV. The splitting has the sign of eQVzz, for the ground level's tabulated quadrupole moment Q of +547 mb (Stone, IAEA, INDC(NDS)-0833, 2021). A site's number counts its element's sites in the structure's order.", "At Au1 the isomer shift comes out as +3.77 mm/s.", "At Au2 the isomer shift comes out as +3.72 mm/s.", "By Löwdin's projections in the DFT code, Au1's d orbitals hold 9.72 electrons, and dxy + dx²−y² − (dxz + dyz)/2 − dz² is +0.03, with z along the axis of Vzz; Au2's d orbitals hold 9.64 electrons, and dxy + dx²−y² − (dxz + dyz)/2 − dz² is −0.07, with z along the axis of Vzz. These counts move charge from anions to cations, so they compare only between sites with like neighbours, and to about 0.03 electron. A positive imbalance makes Vzz more positive, but uneven p orbitals, which aren't counted, often outweigh it.", "The isomer shift is against a source in Pt, from the density at the nucleus by a straight line that is fitted to the measured shifts of 12 sites. It misses those by nearly a fifth of their range, so the shift isn't given as a value."]}, "run_times": {"this_property": ["r²SCAN single point with electric field gradients (4 atoms, 12,096 k-points): 2.5 min on 4 vCPUs (Intel Xeon).", "r²SCAN single point with electric field gradients on a coarser k-mesh as a check (4 atoms, 5,324 k-points): 3.5 min on 4 vCPUs (Intel Xeon).", "r²SCAN single point (4 atoms, 2,560 k-points): 34 s on 4 vCPUs (Intel Xeon).", "Together these used 26 vCPU-minutes."]}}